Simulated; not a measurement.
{"formula": "AgBi2Se3Cl", "space_group": "P2_1/m", "property": "point defect", "of": {"defect": "Se vacancy", "site": ["Se", "2e", 0.69, 0.25, 0.5884]}, "method": {"name": "DD-RSH-CAM supercell at one k-point, with the atoms held where r²SCAN+rVV10 left them after a search in PBEsol, and corrected for its size", "program": "VASP 6.6.1, with our DFT code for the band gap and the permittivities, and pydefect 0.10.1 for the correction", "known_error": "Seven anion vacancies' levels were 0.2 eV from measured ones on average."}, "notes": ["Only the nearest neighbours are listed, so longer bonds may be left out.", "The remaining notes are on the crystal's structure and ground state.", "r²SCAN+rVV10 puts Cu's and Ag's filled d levels too high, so such a compound's gap is typically 0.6 to 1.1 eV too narrow, and can close.", "With spin–orbit coupling a gap in r²SCAN+rVV10 is usually too narrow, so it needn't be nearer the real one than the gap without."], "caution": "Some of these results are doubtful; see the notes after them.", "values": {"host_band_gap_eV": 1.17, "stable_charges": [2, 0], "further_charges_may_be_stable": true, "transition_levels": [{"charges": "+2/0", "above_valence_band_eV": 0.77, "below_conduction_band_eV": 0.4}]}, "structure": {"cell": {"a": 8.025, "b": 4.105, "c": 11.145, "beta": 104.13}, "sites": [["Ag", "2e", 0.0488, 0.25, 0.4136], ["Bi", "2e", 0.1912, 0.25, 0.9329], ["Bi", "2e", 0.5334, 0.25, 0.3425], ["Se", "2e", 0.0458, 0.25, 0.151], ["Se", "2e", 0.2024, 0.25, 0.6649], ["Se", "2e", 0.69, 0.25, 0.5884], ["Cl", "2e", 0.5948, 0.25, 0.9021]], "relaxed_in": "r²SCAN+rVV10", "starting_structure": "a measured one from the Crystallography Open Database"}, "ground_state": {"method": "r²SCAN+rVV10", "program": "our DFT code", "energy_above_hull_meV_per_atom": 0, "magnetic_order": "none"}, "notes_on_the_results": {"notes": ["Charges from +2 to 0 were calculated, in a supercell of 56 atoms whose images lie 11.5 Å apart. There, at one mean-value k-point, away from Γ, VASP relaxed ten defect structures with PBEsol, and then, with r²SCAN+rVV10, the best at each charge that the defect held. A relaxation stops, often at its first step in the second functional, once it is predicted to gain under 4 meV more in the first or 8 meV in the second, and that gain is counted. One that runs out of steps may have up to 50 meV left. The size correction (after Kumagai and Oba) uses a static permittivity of 21 to 115 by axis. Of three sites it is on the one that is lowest at a charge of +2, by 0.00 and 0.50 eV in PBEsol. Its other charges were started only there, and on another site its levels may differ.", "VASP then ran DD-RSH-CAM on three of the defect's structures and on the perfect cell, with the atoms held. Those are the states that were stable in r²SCAN or might become so, and the hybrid hasn't tested any other charge. The valence-band top is the perfect cell's highest level, moved by r²SCAN's step from its k-point to the true top, and the gap of 1.2 eV is DD-RSH-CAM's by our DFT code. These values leave out spin–orbit coupling, which narrows the ground state's gap by 0.23 eV. DD-RSH-CAM's share of exact exchange falls from 100% at short range to 8% at long range, which is the inverse of the crystal's electronic permittivity, and is half way between at 0.4 Å.", "As the Fermi level rises through the gap, the defect's charge goes from +2 to 0. (+2/0) lies 0.77 eV above the valence-band top and 0.40 eV below the conduction-band bottom. It takes more than one electron at once (negative U), and there the charge +1 lies 0.33 eV higher. No negative state was found to be stable in the gap.", "Counting from the valence-band top, the study from r²SCAN+rVV10's energies, in HSE06's gap of 1.1 eV, has (+2/0) at 0.62 eV. That puts (+2/0) 0.48 eV below HSE06's conduction-band bottom.", "At a charge of +2, its 3 nearest Bi (at first 2.72 to 2.95 Å away) move by 0.1 to 0.5 Å outwards, and its 2 nearest Ag (at first 2.94 Å away) move about 0.05 Å outwards. At a charge of 0, one Ag atom nearby moves 2.1 Å towards the site, and then has 2 Se at 2.74 to 3.07 Å, 2 Bi at 2.88 to 3.13 Å and 1 Ag at 2.91 Å.", "No run was made at a negative charge, since the search stops where PBEsol shows no level of the defect's own for more electrons, so such a state isn't ruled out."]}, "run_times": {"this_property": ["Our DFT code, r²SCAN DFPT permittivity and Born charges with their ground state (14 atoms, 70 k-points, 270-point k-mesh for the density and further k-points of its own for the field's response): 3.1 min on 16 vCPUs (AMD EPYC).", "Our DFT code, RPA@r²SCAN dielectric matrix at one q-point with its ground state (14 atoms, 2 k-points, 1,485 empty bands, 150 eV screening cutoff): 44 s on 16 vCPUs (AMD EPYC).", "Our DFT code, DD-RSH-CAM single point, 2 runs (14 atoms, 48 k-points): 3.6 to 4.2 min each on 16 vCPUs (AMD EPYC).", "Our DFT code, DD-RSH-CAM's screened stand-in single point with band energies (14 atoms, 48 k-points, bands at 7 k-points): 5.8 min on 16 vCPUs (AMD EPYC).", "Our DFT code, r²SCAN single point (14 atoms, 30 k-points): 15 s on 4 vCPUs (AMD EPYC).", "Our DFT code, r²SCAN single point (14 atoms, 120 k-points): 10 s on 16 vCPUs (AMD EPYC).", "Our DFT code, r²SCAN single point with band energies, 2 runs (14 atoms, 70 k-points): 16 s (bands at 79 k-points) and 20 s (bands at 134 k-points) on 16 vCPUs (AMD EPYC).", "Our DFT code, r²SCAN single point with band energies, 3 runs (14 atoms, 70 k-points): from 20 s (bands at 5 k-points) to 22 s (bands at 10 k-points) on 4 vCPUs (AMD EPYC), summing to 63 s.", "Our DFT code, HSE06 single point with band energies (14 atoms, 48 k-points, bands at 6 k-points): 5.1 min on 16 vCPUs (AMD EPYC).", "Our DFT code, HSE06 single point (14 atoms, 48 k-points): 3.6 min on 16 vCPUs (AMD EPYC).", "Our DFT code, r²SCAN single point with band energies (14 atoms, 70 k-points, bands at 4 k-points): 19 s on 4 vCPUs (AMD EPYC).", "Our DFT code, r²SCAN DFPT Γ-point phonons, permittivity and Born charges with their ground state (14 atoms, 70 k-points, 270-point k-mesh for the density and further k-points of its own for the field's response): 5.3 min on 16 vCPUs (AMD EPYC).", "Our DFT code, r²SCAN DFPT Γ-point phonons with their ground state (14 atoms, 240 k-points): 2.6 min on 16 vCPUs (AMD EPYC).", "pydefect, finite-size charge corrections, 11 runs: 2 s each on 4 vCPUs (Intel Xeon), summing to 22 s.", "Its runs, timed or not, include those on the perfect crystal, and the semilocal search for the defect's structures."]}}